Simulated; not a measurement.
{"formula": "Ca2Pd3Ag", "space_group": "P6_3/mmc", "property": "electric field gradients and quadrupole couplings", "method": {"name": "r²SCAN", "program": "our DFT code", "known_error": "In our tests on 74 crystals, 83 quadrupole couplings of various elements lay typically 10% from the measured ones, and within 25% four times in five, though small ones can be far off."}, "notes": ["The gradients are for atoms at rest. Vzz is the tensor's principal value of largest size. A coupling is the size of eQVzz/h, for the isotope's tabulated quadrupole moment Q (Stone, IAEA, INDC(NDS)-0833, 2021).", "The gradient at Pd is what is left of large parts that cancel. In our repeats of gradients over 0.3 × 10²¹ V/m² that passed our other checks, our DFT code's and VASP's sizes differed by over a quarter at 3 of 36 sites of Pd and 12 of 55 of Pt."], "caution": "Some of these results are doubtful; see the notes after them.", "values": {"sites": {"Ca": {"Vzz_1e21_V_per_m2": -0.47, "asymmetry": 0.0, "Vzz_axis": "along c (towards a neighbouring Ca)", "isotope": "43Ca", "quadrupole_coupling_size_MHz": 0.463, "highest_NQR_line_MHz": 0.099}, "Pd": {"Vzz_1e21_V_per_m2": -10.4, "asymmetry": 0.12, "isotope": "105Pd", "quadrupole_coupling_size_MHz": 166, "highest_NQR_line_MHz": 49.6}, "Ag": {"Vzz_1e21_V_per_m2": -11.5, "asymmetry": 0.0}}}, "structure": {"cell": {"a": 5.527, "c": 8.833}, "sites": [["Ca", "4f", "1/3", "2/3", 0.0657], ["Pd", "6h", 0.8303, 0.6606, 0.25], ["Ag", "2a", 0, 0, 0]], "relaxed_in": "r²SCAN", "starting_structure": "a calculated one from the Alexandria database"}, "ground_state": {"method": "r²SCAN", "program": "our DFT code", "energy_above_hull_meV_per_atom": 11, "magnetic_order": "none"}, "notes_on_the_results": {"notes": ["At Pd and Ag, a coarser mesh of k-points may change the gradient by up to a quarter, or by 0.04 × 10²¹ V/m² where it is small.", "The remaining notes are on the crystal's structure and ground state.", "The crystal lies 11 meV per atom above another structure of this formula, one built by analogy with a form of Ca₂Pd₃Cu, in space group R-3m."]}, "run_times": {"this_property": ["Our DFT code, r²SCAN single point with electric field gradients (12 atoms, 1,152 k-points): 21 s on 16 vCPUs (Intel Xeon).", "Our DFT code, r²SCAN single point with electric field gradients (12 atoms, 486 k-points): 31 s on 4 vCPUs (Intel Xeon).", "Together these used 7.7 vCPU-minutes."]}}